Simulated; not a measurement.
{"formula": "RbNa2BO3", "space_group": "Pmmn", "property": "self-trapping of a carrier as a small polaron", "of": {"carrier": "electron"}, "method": {"name": "r²SCAN supercell at one k-point, searched from several distortions in PBEsol, with the carrier's self-interaction avoided by taking its energy from an orbital of the distorted, neutral cell and its forces from a run with a twentieth of it, and corrected for the cell's size", "program": "VASP 6.6.1, with our DFT code for the permittivities, and pydefect 0.10.1 for the correction", "known_error": "In 34 cases in oxides and halides, of which only three were free holes, it agreed with measurement on whether a carrier traps itself."}, "notes": ["A starting distortion around a single atom was calculated for Rb and Na, and for no other element.", "The remaining notes are on the crystal's structure and ground state.", "The gap in r²SCAN is typically 20 to 30% too narrow, by our tests."], "structure": {"origin_choice": 2, "cell": {"a": 5.668, "b": 6.084, "c": 5.526}, "sites": [["Rb", "2a", 0.25, 0.25, 0.1104], ["Na", "4e", 0.25, 0.5187, 0.6343], ["B", "2b", 0.25, 0.75, 0.2133], ["O", "2b", 0.25, 0.75, 0.9639], ["O", "4f", 0.5398, 0.25, 0.655]], "relaxed_in": "r²SCAN", "starting_structure": "a measured one from the Crystallography Open Database"}, "values": {"trapping_energy_eV": 0.0}, "ground_state": {"method": "r²SCAN", "program": "our DFT code", "energy_above_hull_meV_per_atom": 0, "magnetic_order": "none"}, "notes_on_the_results": {"notes": ["The supercell has 56 atoms, and its images lie 10.0 Å apart. In that cell, at one mean-value k-point, away from Γ, VASP relaxed two starting distortions with PBEsol, and then with r²SCAN the lowest that stayed localised and the likeliest that didn't. In r²SCAN, at that k-point, the undistorted cell's lowest empty orbital is 59% on Rb, 23% on O and 16% on Na, counting only what lies within spheres about the atoms, which would miss much of it if it is s-like. The electron's level is the energy of the lowest empty orbital of the distorted, neutral cell.", "A localised electron is only metastable, and costs 0.39 eV more than a free one at the conduction-band bottom. So the trapping energy is given as 0. Its level lies 1.33 eV below that edge, and the distortion costs 1.72 eV.", "25% of its orbital is on one Rb, with 20% on one B and 32% in all on three O nearby. The Rb's 12 bonds to O, of 2.87 to 3.51 Å, change by between −0.17 and +0.41 Å. The Rb moves 0.25 Å relative to those neighbours.", "These energies already include pydefect's correction for the cell's small size, mostly for the ions' polarisation beyond it. It lowers the electron's energy by 0.50 eV and deepens its level by 1.01 eV, but those parts depend on the supercell, and only the totals belong to the crystal. The correction uses a high-frequency permittivity of 2.4 to 2.5 by axis, and a static permittivity of 6.0 to 7.1 by axis."]}, "run_times": {"this_property": ["Our DFT code, r²SCAN single point (14 atoms, 54 k-points): 8 s on 4 vCPUs (AMD EPYC).", "Our DFT code, r²SCAN DFPT Γ-point phonons, permittivity and Born charges with their ground state (14 atoms, 54 k-points, further k-points of its own for the field's response): 25 s on 16 vCPUs (AMD EPYC).", "pydefect, finite-size charge corrections, 2 runs: 2 to 3 s each on 4 vCPUs (AMD EPYC)."]}}